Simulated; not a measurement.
{"formula": "CuNi9O10", "space_group": "P-1", "property": "effective masses", "method": {"name": "r²SCAN+U without spin–orbit coupling or phonons, as the bare bands' conductivity masses, averaged over each edge's carriers at 300 K", "program": "The DFT code and BoltzTraP2 26.3.1"}, "notes": ["A carrier's mass is the harmonic mean over directions.", "The distance to the next band is the least at one k-point, among the states within 0.1 eV of the edge.", "A density-of-states mass is that of one band with both spins which would hold as many carriers.", "The moments are held in their order, which a real crystal may have lost at 300 K. Another order, even of nearly the same energy, can halve or double a heavy mass.", "The calculated cell is nearly 10 copies of a smaller one. That folds the bands, so the next band can be the same one, brought from another wavevector.", "These masses can depend strongly on the U, and with the same U two codes differed by a quarter in one of our tests. Real carriers in such a crystal may hop as small polarons, which are left out.", "The remaining notes are on the crystal's structure and ground state.", "r²SCAN binds monovalent Cu in oxides too weakly against divalent Cu and the metal, by about 0.1 eV for each Cu atom in our test against measurement. So it makes Cu₂O unstable against CuO and Cu, though the real one is stable.", "r²SCAN+U can choose the wrong magnetic order, or give one to a crystal that really has none."], "caution": "Some of these results are doubtful; see the notes after them.", "values": {"electron_mass_mₑ": 6.5, "electron_masses_by_direction_mₑ": {"at 28° from b": 4.0, "at 28° from the normal to the ab plane": 7.3, "at 17° from the normal to the bc plane": 13}, "electron_density_of_states_mass_mₑ": 4.0, "effective_density_of_conduction_states_at_300_K_per_cm3": 2e+20, "distance_to_the_next_conduction_band_of_its_spin_eV": 1.83, "distance_to_the_conduction_bottom_of_the_other_spin_eV": 1.75, "hole_mass_mₑ": 8.5, "hole_masses_by_direction_mₑ": {"at 3° from b": 3.5, "at 19° from the normal to the ab plane": 25, "at 22° from a": 36}, "hole_density_of_states_mass_mₑ": 8.1, "effective_density_of_valence_states_at_300_K_per_cm3": 5.8e+20, "distance_to_the_next_valence_band_of_its_spin_eV": 0.86, "distance_to_the_valence_top_of_the_other_spin_eV": 0.8}, "structure": {"cell": {"a": 5.111, "b": 5.928, "c": 6.589, "alpha": 102.6, "beta": 97.57, "gamma": 105.79}, "sites": [["Cu", "1a", 0, 0, 0], ["Ni", "1c", 0, 0.5, 0], ["Ni", "2i", 0.2, 0.9004, 0.4004], ["Ni", "2i", 0.2018, 0.4017, 0.3992], ["Ni", "2i", 0.3971, 0.2959, 0.8013], ["Ni", "2i", 0.4002, 0.796, 0.7998], ["O", "2i", 0.0973, 0.4475, 0.6988], ["O", "2i", 0.1001, 0.9492, 0.7015], ["O", "2i", 0.2918, 0.8568, 0.097], ["O", "2i", 0.3158, 0.3713, 0.1069], ["O", "2i", 0.4986, 0.2472, 0.4988]], "relaxed_in": "r²SCAN+U (U = 2.4 eV on Ni)", "starting_structure": "a calculated one from the Materials Project"}, "ground_state": {"method": "r²SCAN+U", "program": "dft", "energy_above_hull_meV_per_atom": 26, "magnetic_order": "ferrimagnetic", "kind_of_order_is_decided_in_this_method": false}, "notes_on_the_results": {"notes": ["The gap of these bands, 0.65 eV, is well under HSE06's, 2.82, but HSE06 can overstate the gaps of such compounds, so either may be the nearer.", "The remaining notes are on the crystal's structure and ground state.", "The magnetic order is undecided, since the lowest states are too close to rank with confidence.", "The gap depends on the order: in r²SCAN+U and on the same k-points, another state, with opposed spins and no net moment, has a gap that is 0.06 eV wider.", "The crystal has moments on Cu, which has no U, and in our tests on such compounds the gap in r²SCAN+U was typically a third of HSE06's."], "on_the_method": {"known_error": "We have no test on magnets or on bands as narrow as its electrons' and holes', whose masses depend strongly on the functional and the U, and whose real carriers often hop as small polarons."}}, "run_times": {"this_property": ["r²SCAN+U single point with band energies, 5 runs (20 atoms, 280 k-points, spin-polarised): from 33 s (bands at 1 k-point) to 88 s (bands at 304 k-points) on 16 vCPUs (AMD EPYC), summing to 5.3 min.", "BoltzTraP2, band interpolation and Boltzmann transport (20 atoms, 2 bands, 434 irreducible k-points): 4 s on 4 vCPUs (AMD EPYC).", "Together these used 85 vCPU-minutes."]}}